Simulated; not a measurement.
{"formula": "BeSnF4", "space_group": "P2_1/m", "property": "band gap", "method": {"name": "HSE06, without phonons or spin–orbit coupling, but for the values that name the coupling", "program": "dft"}, "notes": ["HSE06's band edges were sought on its k-mesh, at points where the ground state's bands lie at or near their edges, and where its own levels pointed to a narrower gap. So a place that symmetry doesn't fix is usually taken from those bands, and is only rough.", "The change that spin–orbit coupling makes to the gap is from HSE06 made self-consistent with it.", "Coordinates of k are in the reciprocal axes of the conventional cell."], "structure": {"cell": {"a": 4.805, "b": 6.857, "c": 5.057, "beta": 94.58}, "sites": [["Be", "2e", 0.2317, 0.25, 0.0965], ["Sn", "2e", 0.7281, 0.25, 0.6254], ["F", "2e", 0.3494, 0.25, 0.8157], ["F", "2e", 0.9088, 0.25, 0.0338], ["F", "4f", 0.3298, 0.0708, 0.2628]], "relaxed_in": "r²SCAN+rVV10", "starting_structure": "a calculated one from the Alexandria database"}, "values": {"band_gap_eV": 5.64, "gap_type": "indirect", "valence_top_at": "near k = (0, 0.17, 0.5)", "conduction_bottom_at": "zone-boundary point k = (0.5, 0.5, 0)", "least_direct_gap_eV": 5.83, "least_direct_gap_at": "zone-boundary point k = (0, 0, 0.5)", "band_gap_with_spin_orbit_eV": 5.61, "least_direct_gap_with_spin_orbit_eV": 5.8}, "ground_state": {"method": "r²SCAN+rVV10", "program": "dft", "energy_above_hull_meV_per_atom": 10, "band_gap_eV": 4.83, "band_gap_with_spin_orbit_eV": 4.8, "magnetic_order": "none"}, "notes_on_the_results": {"on_the_method": {"known_error": "In our tests on ten ionic halides to which it gave 4 to 6 eV, HSE06 was 1.1 to 2.6 eV narrower than the measured band gap."}}, "run_times": {"this_property": ["HSE06 single point with band energies, 2 runs (12 atoms): 7 s (45 k-points, bands at 8 k-points) and 10 s (24 k-points, bands at 3 k-points) on 16 vCPUs.", "HSE06+SOC single point with band energies (12 atoms, 24 k-points, bands at 3 k-points): 35 s on 16 vCPUs (AMD EPYC).", "Together these used 14 vCPU-minutes."]}}